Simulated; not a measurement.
{"series": "Sb on La's site in different crystals", "what_changes": "the host, in order of its band gap", "about": "These values are gathered from the members' own records, and the series may have further members that aren't given here. A pair of members is compared in the methods that have both. The methods disagree on it if two put it in opposite orders, each by more than any stated margin, and it's otherwise too close to tell if one is within that margin. Signs are counted likewise. A percentage is null where the mean size is within the margin. Agreement between methods doesn't show that they're right.", "quantities": [{"quantity": "the donor level, at which it stops being positive, in eV below the conduction-band bottom", "methods_and_checks": ["Each member is one guest atom in a supercell at one k-point, corrected for the cell's size, and usually by a larger cell in r²SCAN, which in narrow gaps has four. With VASP its structures were searched for in PBEsol and relaxed in r²SCAN, with rVV10 where that is named. The hybrids HSE06 and DD-RSH-CAM, in our DFT code, start mainly from those and from each other's, and r²SCAN's levels are set against HSE06's band edges, so the three aren't independent. Spin–orbit coupling is left out. Where an element has several sites, members may be on different ones. A value that isn't settled is left out, and the members' own records have further doubts. On 104 measured levels r²SCAN was 14% of the gap off on average, which passed our mark. It missed on 3d metals on a site and in Ge. On 105 measured levels HSE06 was 13% of the gap off on average, which passed our mark. It missed on 3d metals on a site, on interstitials and in Ge. On 98 measured levels DD-RSH-CAM was 16% of the gap off on average, which passed our mark. It missed on 3d metals on a site, on interstitials, in Ge, on single acceptors, on interstitial hydrogen and on 3d metals. The tests of the method as it's run here weren't blind: the calculation, and our rules for which values count, were refined after results on those cases had been seen, though nothing was fitted to them. In earlier blind tests against measurement, all three passed our mark on hydrogen and missed it on single donors, and r²SCAN passed it on 3d metals and missed it on single acceptors. A level in the gap is never negative, so the tally of signs says nothing here."], "members": [{"member": "La2O3 (Ia-3)", "note": "It is (+2/0) in each method. It was also given starting structures that our other runs suggested, which other members may have lacked.", "r²SCAN": 2.18, "HSE06": 2.24, "DD-RSH-CAM": 2.55}, {"member": "La2O3 (P-3m1)", "note": "It is (+2/0) in each method. It was also given starting structures that our other runs suggested, which other members may have lacked.", "r²SCAN": 2.9, "HSE06": 2.8, "DD-RSH-CAM": 2.97}, {"member": "LaAlO3 (R-3c)", "note": "It is (+2/0) in each method.", "r²SCAN": 3.93, "HSE06": 4.01, "DD-RSH-CAM": 4.21}], "agreement": {"margin": 0.05, "all methods": {"on_each_member's_sign": {"agree": 3, "disagree": 0}, "on_each_pair's_order": {"agree": 3, "disagree": 0}}, "HSE06 against r²SCAN": {"on_each_member's_sign": {"agree": 3, "disagree": 0}, "on_each_pair's_order": {"agree": 3, "disagree": 0}, "mean_difference": 0.0133, "mean_absolute_difference_as_percent_of_the_mean_size": 2.7, "mean_absolute_difference_in_changes_between_members_as_percent_of_their_mean_size": 10.3}, "DD-RSH-CAM against r²SCAN": {"on_each_member's_sign": {"agree": 3, "disagree": 0}, "on_each_pair's_order": {"agree": 3, "disagree": 0}, "mean_difference": 0.24, "mean_absolute_difference_as_percent_of_the_mean_size": 8.0, "mean_absolute_difference_in_changes_between_members_as_percent_of_their_mean_size": 17.1}}}, {"quantity": "the acceptor level, at which it turns negative, in eV above the valence-band top", "methods_and_checks": ["Each member is one guest atom in a supercell at one k-point, corrected for the cell's size, and usually by a larger cell in r²SCAN, which in narrow gaps has four. With VASP its structures were searched for in PBEsol and relaxed in r²SCAN, with rVV10 where that is named. The hybrids HSE06 and DD-RSH-CAM, in our DFT code, start mainly from those and from each other's, and r²SCAN's levels are set against HSE06's band edges, so the three aren't independent. Spin–orbit coupling is left out. Where an element has several sites, members may be on different ones. A value that isn't settled is left out, and the members' own records have further doubts. On 104 measured levels r²SCAN was 14% of the gap off on average, which passed our mark. It missed on 3d metals on a site and in Ge. On 105 measured levels HSE06 was 13% of the gap off on average, which passed our mark. It missed on 3d metals on a site, on interstitials and in Ge. On 98 measured levels DD-RSH-CAM was 16% of the gap off on average, which passed our mark. It missed on 3d metals on a site, on interstitials, in Ge, on single acceptors, on interstitial hydrogen and on 3d metals. The tests of the method as it's run here weren't blind: the calculation, and our rules for which values count, were refined after results on those cases had been seen, though nothing was fitted to them. In earlier blind tests against measurement, all three passed our mark on hydrogen and missed it on single donors, and r²SCAN passed it on 3d metals and missed it on single acceptors. A level in the gap is never negative, so the tally of signs says nothing here."], "members": [{"member": "La2O3 (Ia-3)", "note": "It is (0/−5) in each method. It was also given starting structures that our other runs suggested, which other members may have lacked.", "r²SCAN": 3.69, "HSE06": 3.77, "DD-RSH-CAM": 4.68}, {"member": "La2O3 (P-3m1)", "note": "It is (0/−2) in each method. It was also given starting structures that our other runs suggested, which other members may have lacked.", "r²SCAN": 4.05, "HSE06": 3.95, "DD-RSH-CAM": 4.59}, {"member": "LaAlO3 (R-3c)", "note": "None is counted, though there may be one, in each method."}], "agreement": {"margin": 0.05, "all methods": {"on_each_member's_sign": {"agree": 2, "disagree": 0}, "on_each_pair's_order": {"agree": 0, "disagree": 1}}, "HSE06 against r²SCAN": {"on_each_member's_sign": {"agree": 2, "disagree": 0}, "on_each_pair's_order": {"agree": 1, "disagree": 0}, "mean_difference": -0.01, "mean_absolute_difference_as_percent_of_the_mean_size": 2.3, "mean_absolute_difference_in_changes_between_members_as_percent_of_their_mean_size": 50.0}, "DD-RSH-CAM against r²SCAN": {"on_each_member's_sign": {"agree": 2, "disagree": 0}, "on_each_pair's_order": {"agree": 0, "disagree": 1}, "mean_difference": 0.765, "mean_absolute_difference_as_percent_of_the_mean_size": 19.8, "mean_absolute_difference_in_changes_between_members_as_percent_of_their_mean_size": 125.0}}}, {"quantity": "formation energy from the elements at 0 K, with the Fermi level in mid-gap, in eV", "methods_and_checks": ["The guest comes from its element at 0 K, and any atom that it replaces returns to its own, so no compound limits their chemical potentials. The Fermi level is in the middle of HSE06's gap, and each method has its own lowest charge there. The elements have r²SCAN's structures and magnetic orders in each method, but for weak moments and moves worth under 0.05 eV, and any change that r²SCAN found in a larger supercell is added in each. Unless it's noted otherwise, the r²SCAN and rev-vdW-DF2 values are VASP's, shifted by our DFT code's difference from it on single points in r²SCAN. The HSE06 value comes from the same code and supercells as its levels, with no dispersion forces. The rev-vdW-DF2 value comes from single points in VASP on r²SCAN's structures and spins, at each charge within 0.5 eV of the lowest in r²SCAN. HSE06's and rev-vdW-DF2's formation energies haven't been checked against measurements."], "members": [{"member": "La2O3 (Ia-3)", "note": "HSE06's value rests on elemental La, and a hybrid is poorly suited to a metal with partly filled d bands. It was also given starting structures that our other runs suggested, which other members may have lacked.", "r²SCAN": 5.8, "HSE06": 5.86, "rev-vdW-DF2": 6.07}, {"member": "La2O3 (P-3m1)", "note": "HSE06's value rests on elemental La, and a hybrid is poorly suited to a metal with partly filled d bands. It was also given starting structures that our other runs suggested, which other members may have lacked.", "r²SCAN": 5.94, "HSE06": 5.92, "rev-vdW-DF2": 5.59}, {"member": "LaAlO3 (R-3c)", "note": "HSE06's value rests on elemental La, and a hybrid is poorly suited to a metal with partly filled d bands.", "r²SCAN": 7.56, "HSE06": 7.47, "rev-vdW-DF2": 7.04}], "agreement": {"margin": 0.1, "all methods": {"on_each_member's_sign": {"agree": 3, "disagree": 0}, "on_each_pair's_order": {"agree": 2, "disagree": 1}}, "HSE06 against r²SCAN": {"on_each_member's_sign": {"agree": 3, "disagree": 0}, "on_each_pair's_order": {"agree": 2, "disagree": 0, "too_close_to_tell": 1}, "mean_difference": -0.0167, "mean_absolute_difference_as_percent_of_the_mean_size": 0.9, "mean_absolute_difference_in_changes_between_members_as_percent_of_their_mean_size": 8.5}, "rev-vdW-DF2 against r²SCAN": {"on_each_member's_sign": {"agree": 3, "disagree": 0}, "on_each_pair's_order": {"agree": 2, "disagree": 1}, "mean_difference": -0.2, "mean_absolute_difference_as_percent_of_the_mean_size": 5.9, "mean_absolute_difference_in_changes_between_members_as_percent_of_their_mean_size": 44.9}}}]}